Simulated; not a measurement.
{"formula": "Y4MgRh", "space_group": "F-43m", "property": "magnetic ground state among collinear orders", "method": {"name": "r²SCAN", "program": "dft", "known_error": "On metals with no moment on V to Ni or in an f shell in our tests, it told rightly whether a magnet has a net moment or is an antiferromagnet in 4 of 7, gave moments to 7 of 18 that have no magnetic order, and made weak magnets' moments several times too large. Its competing phases and elements may have used any of our builds. Put on one zero, their energies agreed within 0.13 meV per atom in nine of ten, but about one magnetic run in fifty ended in another state."}, "notes": ["The moments are spins alone, and a site's is that within a sphere whose radius is about 0.4 of its atom's shortest bond.", "A label such as Y1 counts that element's sites, in the structure's order.", "The polarisation is averaged over about 0.1 eV."], "caution": "Some of these results are doubtful; see the notes after them.", "values": {"magnetic_order": "ferromagnetic", "kind_of_order_is_decided_in_this_method": false, "net_moment_μB_per_formula_unit": 0.58, "magnetisation_T": 0.041, "site_moments_μB": {"Y1": 0.05, "Y2": 0.06, "Y3": 0.04}, "spin_polarisation_at_fermi_level_percent": 16, "list_of_orders": [{"order": "parallel spins", "energy_meV_per_magnetic_atom": 0}, {"order": "no moments", "energy_meV_per_magnetic_atom": 2.0}]}, "structure": {"cell": {"a": 13.79}, "sites": [["Y", "16e", 0.0957, 0.0957, 0.0957], ["Y", "24f", 0.314, 0, 0], ["Y", "24g", 0.5622, 0.25, 0.25], ["Mg", "16e", 0.3289, 0.3289, 0.3289], ["Rh", "16e", 0.8912, 0.8912, 0.8912]], "relaxed_in": "r²SCAN", "starting_structure": "a calculated one from the Materials Project"}, "ground_state": {"method": "r²SCAN", "program": "dft", "energy_above_hull_meV_per_atom": 0}, "notes_on_the_results": {"notes": ["By their coarse meshes of k-points, the list's energies can be several meV off.", "The magnetic order is undecided, since the lowest states are too close to rank with confidence. One of them has no moments, and the values are for another. DFT often gives a metal weak moments that the real one lacks, so this one's may not be real.", "No state is clearly lower than this one, of those found from 12 collinear starts. The list's distances and energies, per Y, are from rougher runs with fewer k-points, on the structure relaxed from parallel spins. With the full k-points, and relaxed only where that promised a gain, the best other state lies 0.8 meV per Y higher. One rougher run, whose opposed spins are slight within the atomic spheres, ended 1.3 meV per Y above parallel spins, and isn't counted among the other states."]}}